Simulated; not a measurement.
{"formula": "Fe", "space_group": "Pm-3n", "property": "Bader charges", "method": {"name": "r²SCAN, with Bader's analysis of the density", "program": "our DFT code", "known_error": "In our tests on over 100 crystals, our DFT code's and VASP's mean charges of an element differed by 0.01 e in the median, and by about 0.3 e at most, in perchlorates, where our DFT code's match a calculation with all the electrons."}, "notes": ["Sites are numbered by element in the order of the structure's list, and are given only where an element's atoms differ by 0.05 e or more.", "A Bader charge is not an oxidation state: in a salt it's usually smaller, and in an alloy it also counts how the atoms share the space.", "Our own script averages the atoms' charges, and gives any maximum of the density on a bond between two like atoms of a non-metal or metalloid to those atoms.", "Electrons between the atoms, as in an electride, count as an atom's unless the density has a maximum there.", "The remaining notes are on the crystal's structure and ground state.", "r²SCAN can give a metal moments that are too large, or that the real one lacks, and can choose the wrong order."], "caution": "The crystal's structure or ground state is in some doubt; see the notes after the results.", "structure": {"cell": {"a": 4.58}, "sites": [["Fe", "2a", 0, 0, 0], ["Fe", "6c", 0.25, 0, 0.5]], "relaxed_in": "r²SCAN", "starting_structure": "a calculated one from the Alexandria database"}, "values": {"mean_charges_e": {"Fe": 0.0}, "charges_of_unlike_sites_e": {"Fe1": -0.06, "Fe2": 0.02}, "mean_basin_volumes_Å3": {"Fe": 12.0}}, "ground_state": {"method": "r²SCAN", "program": "our DFT code", "energy_above_hull_meV_per_atom": 81, "magnetic_order": "ferromagnetic"}, "notes_on_the_results": {"notes": ["The remaining notes are on the crystal's structure and ground state.", "Another structure of this formula, a measured one (COD 9006587) in space group Im-3m, lies 81 meV per atom below the crystal."]}, "run_times": {"this_property": ["Our DFT code, r²SCAN single point with Bader charges (8 atoms, 11×11×11 k-mesh, spin-polarised): 52 s on 4 vCPUs (AMD EPYC)."]}}